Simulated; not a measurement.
{"material": "amorphous SiO₂/largely crystalline HfO₂ with an oxide layer of 75% Zr and 25% Pr", "family": "dipole layers between amorphous silica and largely crystalline hafnia", "design": {"dopant": "Pr", "codopant": "Zr", "share": 75}, "added_cations_1e14_per_cm2": {"Pr": 1.81, "Zr": 5.44}, "method": "Learned potentials made this structure. NEP89 quenched the two films, and PET-MAD relaxed them, and then, with every mass set to 25 u, melted the middle of the stack at 5000 K, held it at 3200 K for 4.5 ps, cooled it to 1400 K in 9 ps and then to 100 K, and relaxed it. r²SCAN in our DFT code at 500 eV (PAW, Γ point, dipole correction) then relaxed it for up to 12 steps, towards 0.12 eV/Å. Atoms tagged 0 stayed where the potentials put them, and those tagged 2 moved as one body. The undoped stacks' and crystalline oxides' values were calculated beforehand in our DFT code, with the same PAW files. A threshold shift is the vacuum step of a blank, which is the same stack with a layer of HfO₂, less this stack's. The learned potential is poor for open 4f shells, so it melted La in place of Pr, and only the DFT relaxation tells the two apart. There Pr is trivalent, with its 4f electrons held in the core, so their levels are left out of the gap.", "check_against_measurements": "This method missed its check: for six elements, differences between mean shifts were 0.32 V off, where 0.25 was allowed and predicting no change gives 0.44. That supports a large change's direction, and not its size. The other quantities are unchecked. No measured shift was compared for Pr. No measured shift was compared for Zr.", "limits": "There is no silicon channel, gate metal or fixed charge, and the layer was put at the interface by hand. The potentials have no explicit long-range electrostatics. PET-MAD's energies favour large dipoles more than r²SCAN's do, so it probably exaggerates differences between layers. The slab's free faces can set its gap. The melt's height is fixed by an assumed volume for each oxide, which the added thickness mostly repeats.", "note": "This is one small glass. Its step scatters from glass to glass by 0.6 to 1.2 V, depending on the layer, so only the mean of many is a prediction. A state's shares are as our DFT code divides it among the atoms, and another division would give other shares.", "caution": "Some of these results are doubtful; see the notes after them.", "zero_of_the_shifts": "The blank only adds HfO₂ to HfO₂, which should shift nothing, yet its vacuum step lies 0.26 ± 0.05 V from that of the stack with no layer, for an unknown cause. So the zero of these shifts is unsure by about that much, and those from the blank were mostly more negative than the measured ones.", "threshold_shift_of_all_cells_V": {"mean": -0.261, "standard_error": 0.068, "cells": 128, "mean_from_the_stack_with_no_layer": 0.004}, "r2SCAN": {"vacuum_step_hafnia_less_silica_eV": -0.81, "slab_gap_eV": 4.082, "highest_filled_state_shares": {"Si": 0.0, "O": 0.94, "Hf": 0.06, "Zr": 0.0, "Pr": 0.0}, "lowest_empty_state_shares": {"Si": 0.01, "O": 0.41, "Hf": 0.36, "Zr": 0.2, "Pr": 0.02}, "threshold_shift_V": -0.718, "largest_force_left_eV_per_angstrom": 0.093, "dopants": {"Pr": {"effective_coordination_number": 6.95, "oxygen_bond_angstrom": 2.497, "share_of_its_oxygens_on_Si": 0.4, "share_of_its_oxygens_on_Hf": 0.53}, "Zr": {"effective_coordination_number": 5.43, "oxygen_bond_angstrom": 2.096, "share_of_its_oxygens_on_Si": 0.37, "share_of_its_oxygens_on_Hf": 0.63}}, "Si_O_Si_bridges": 42, "oxygens_on_one_Si": 12, "O_O_bonds": 0}, "structure_from_the_learned_potentials": {"cell_angstrom": [10.5, 10.5, 29.0], "elements": "Si O O O O O O O O O Si O Si O O Si Si Si O O O O Si O O O O O Si O O Si O O O Si Si O O O O O O O O Si O Si O O Si Si Si O Si Si Si Si O O Si O O Si O O O Si O O Si O O O Hf Hf Hf O O Hf Hf O O O O Hf O O O Hf O O Hf O O O Hf O O Hf Hf Hf O Hf O O O O Hf O Hf O O O Hf Hf O O O O Hf O Hf O Hf O O O O Hf O O O O O O O Hf O O O O Hf Hf O O Zr O O O O Zr O Zr O O Zr O O O Zr O O Zr Pr O Pr", "tags": "10111111100010110000100100100100111111000100100010111111100011001100011121121111111122221112121212122121122122222111212221212212122211211121122211111111111111111111111", "positions_angstrom": [[7.123, 3.786, 12.067], [1.604, 3.578, 8.531], [9.233, 1.327, 9.672], [0.372, 2.964, 10.74], [7.37, 5.344, 11.691], [8.034, 9.614, 9.661], [3.239, 5.178, 12.983], [5.624, 3.455, 11.51], [5.615, 9.373, 10.561], [5.848, 6.997, 8.894], [1.526, 3.075, 6.998], [8.261, 9.441, 5.267], [10.254, 4.876, 14.559], [1.726, 1.472, 6.932], [9.779, 6.422, 11.801], [0.334, 7.162, 12.769], [8.939, 3.014, 5.913], [4.393, 4.19, 6.94], [9.164, 0.213, 7.39], [5.529, 4.785, 5.881], [4.884, 1.312, 10.219], [5.599, 0.946, 6.095], [9.341, 0.075, 5.772], [7.559, 10.352, 12.244], [7.541, 5.536, 7.451], [2.897, 3.779, 6.334], [4.943, 6.946, 13.953], [0.413, 10.182, 5.51], [8.28, 0.438, 8.71], [1.882, 7.267, 12.188], [4.138, 5.215, 8.173], [7.196, 8.347, 5.899], [1.72, 5.164, 10.712], [7.6, 7.95, 11.766], [3.068, 9.943, 10.094], [9.585, 2.053, 11.088], [2.053, 8.894, 9.19], [7.243, 3.546, 13.647], [1.435, 9.415, 7.75], [3.192, 10.084, 5.862], [8.231, 4.339, 5.209], [10.126, 1.153, 12.368], [5.116, 2.912, 7.636], [6.744, 0.899, 8.425], [8.39, 6.676, 9.618], [7.1, 5.345, 5.891], [7.702, 2.66, 6.936], [7.386, 6.855, 8.395], [3.103, 7.655, 8.776], [7.171, 6.848, 5.211], [1.68, 3.649, 10.14], [4.28, 6.554, 9.108], [4.418, 2.39, 11.325], [8.234, 2.883, 11.35], [4.614, 10.324, 9.698], [8.29, 6.559, 11.217], [7.188, 9.386, 11.015], [1.708, 10.411, 6.494], [7.702, 8.119, 7.428], [9.097, 1.572, 5.121], [4.138, 5.587, 14.297], [8.895, 5.35, 15.319], [4.488, 10.1, 8.091], [6.295, 1.896, 7.234], [0.918, 8.836, 10.296], [1.684, 1.245, 14.299], [5.653, 8.899, 5.917], [4.717, 10.113, 6.482], [10.487, 3.394, 6.424], [3.038, 2.982, 10.713], [2.761, 5.976, 11.641], [4.055, 6.296, 10.713], [4.598, 5.971, 23.879], [6.417, 9.572, 14.679], [7.677, 7.656, 19.733], [6.037, 9.474, 22.352], [1.66, 0.746, 19.673], [3.231, 4.598, 18.353], [10.278, 0.633, 18.722], [7.106, 0.878, 19.58], [0.938, 7.66, 18.901], [3.153, 2.44, 19.799], [6.104, 2.478, 20.296], [2.578, 7.057, 18.04], [2.157, 5.973, 23.828], [0.787, 2.474, 22.347], [9.849, 9.473, 23.879], [4.922, 0.724, 22.061], [8.395, 5.687, 18.869], [6.041, 0.043, 16.568], [7.796, 0.205, 17.644], [10.171, 7.724, 22.064], [4.51, 8.723, 14.731], [4.924, 7.722, 22.065], [2.71, 0.666, 17.984], [10.173, 4.224, 22.063], [9.901, 2.473, 17.898], [2.157, 2.474, 23.82], [6.21, 6.086, 20.175], [8.703, 4.222, 23.456], [6.04, 2.473, 22.357], [7.13, 4.256, 19.645], [9.849, 5.973, 23.878], [9.623, 9.882, 17.029], [6.067, 2.008, 15.779], [4.923, 4.222, 22.064], [2.198, 0.721, 21.865], [0.827, 4.1, 15.508], [0.788, 5.974, 22.353], [2.157, 9.477, 23.825], [3.45, 4.221, 23.453], [7.408, 2.476, 23.835], [7.451, 4.219, 21.872], [6.727, 9.459, 20.158], [1.892, 4.123, 19.819], [8.532, 6.668, 16.958], [7.45, 0.729, 21.872], [0.695, 2.499, 20.255], [7.45, 7.723, 21.871], [4.598, 9.472, 23.876], [3.451, 0.722, 23.45], [6.907, 7.734, 17.962], [6.037, 5.972, 22.354], [0.487, 6.238, 14.079], [3.452, 7.722, 23.454], [7.407, 9.477, 23.825], [5.45, 0.905, 18.324], [2.2, 4.225, 21.866], [0.998, 9.182, 17.002], [8.702, 7.723, 23.455], [9.851, 2.472, 23.876], [10.171, 0.723, 22.061], [9.965, 3.712, 13.49], [0.144, 6.437, 17.266], [4.598, 2.471, 23.879], [8.346, 2.615, 19.153], [1.183, 9.338, 20.123], [4.232, 2.602, 18.166], [7.408, 5.974, 23.827], [8.749, 8.382, 15.832], [8.821, 2.855, 16.217], [2.2, 7.723, 21.87], [0.788, 9.473, 22.351], [8.703, 0.723, 23.455], [4.996, 4.253, 14.673], [3.28, 2.733, 16.376], [4.292, 2.284, 14.736], [4.085, 1.715, 12.762], [9.365, 8.304, 18.612], [5.838, 3.933, 18.13], [3.305, 5.941, 15.651], [2.141, 0.115, 16.086], [6.762, 5.708, 16.393], [8.323, 9.37, 13.87], [0.324, 1.204, 16.43], [0.979, 5.995, 20.141], [10.324, 1.978, 14.481], [4.818, 8.722, 16.645], [2.62, 9.205, 14.378], [4.202, 0.361, 15.494], [7.158, 3.912, 15.571], [0.744, 3.902, 18.134], [9.115, 0.287, 14.909], [1.785, 5.31, 16.899], [1.581, 10.083, 12.25], [10.257, 8.641, 13.124], [4.919, 6.499, 17.799]]}, "structure_after_r2SCAN": {"cell_angstrom": [10.5, 10.5, 29.0], "elements": "Si O O O O O O O O O Si O Si O O Si Si Si O O O O Si O O O O O Si O O Si O O O Si Si O O O O O O O O Si O Si O O Si Si Si O Si Si Si Si O O Si O O Si O O O Si O O Si O O O Hf Hf Hf O O Hf Hf O O O O Hf O O O Hf O O Hf O O O Hf O O Hf Hf Hf O Hf O O O O Hf O Hf O O O Hf Hf O O O O Hf O Hf O Hf O O O O Hf O O O O O O O Hf O O O O Hf Hf O O Zr O O O O Zr O Zr O O Zr O O O Zr O O Zr Pr O Pr", "tags": "10111111100010110000100100100100111111000100100010111111100011001100011121121111111122221112121212122121122122222111212221212212122211211121122211111111111111111111111", "positions_angstrom": [[7.074, 3.765, 11.992], [1.604, 3.578, 8.531], [9.254, 1.323, 9.633], [0.382, 2.931, 10.735], [7.288, 5.359, 11.724], [8.015, 9.601, 9.632], [3.083, 5.061, 12.854], [5.574, 3.435, 11.441], [5.55, 9.337, 10.515], [5.848, 6.997, 8.894], [1.526, 3.075, 6.998], [8.261, 9.441, 5.267], [10.102, 4.847, 14.352], [1.726, 1.472, 6.932], [9.712, 6.418, 11.794], [0.288, 7.183, 12.723], [8.939, 3.014, 5.913], [4.393, 4.19, 6.94], [9.164, 0.213, 7.39], [5.529, 4.785, 5.881], [4.832, 1.306, 10.136], [5.599, 0.946, 6.095], [9.341, 0.075, 5.772], [7.443, 10.4, 12.148], [7.541, 5.536, 7.451], [2.897, 3.779, 6.334], [4.782, 6.861, 13.712], [0.413, 10.182, 5.51], [8.28, 0.438, 8.71], [1.832, 7.255, 12.144], [4.138, 5.215, 8.173], [7.196, 8.347, 5.899], [1.631, 5.209, 10.602], [7.546, 7.968, 11.729], [3.002, 9.93, 10.089], [9.533, 2.097, 11.033], [2.018, 8.855, 9.177], [7.2, 3.368, 13.536], [1.435, 9.415, 7.75], [3.192, 10.084, 5.862], [8.231, 4.339, 5.209], [9.978, 1.149, 12.297], [5.116, 2.912, 7.636], [6.744, 0.899, 8.425], [8.369, 6.652, 9.625], [7.1, 5.345, 5.891], [7.702, 2.66, 6.936], [7.386, 6.855, 8.395], [3.11, 7.661, 8.749], [7.171, 6.848, 5.211], [1.646, 3.669, 10.121], [4.276, 6.556, 9.096], [4.369, 2.381, 11.24], [8.182, 2.963, 11.147], [4.546, 10.306, 9.686], [8.225, 6.55, 11.22], [7.121, 9.392, 10.954], [1.708, 10.411, 6.494], [7.702, 8.119, 7.428], [9.097, 1.572, 5.121], [4.039, 5.488, 14.114], [8.728, 5.298, 15.09], [4.488, 10.1, 8.091], [6.295, 1.896, 7.234], [0.853, 8.761, 10.236], [1.518, 1.217, 14.144], [5.653, 8.899, 5.917], [4.717, 10.113, 6.482], [10.487, 3.394, 6.424], [3.032, 3.05, 10.645], [2.679, 5.967, 11.563], [4.01, 6.291, 10.69], [4.241, 5.928, 23.557], [6.253, 9.483, 14.471], [7.398, 7.635, 19.427], [5.68, 9.432, 22.03], [1.41, 0.675, 19.402], [3.06, 4.547, 18.129], [10.009, 0.552, 18.518], [6.827, 0.832, 19.309], [0.704, 7.595, 18.627], [2.866, 2.382, 19.56], [5.734, 2.462, 19.941], [2.355, 6.981, 17.792], [1.799, 5.93, 23.506], [0.429, 2.431, 22.025], [9.492, 9.43, 23.556], [4.565, 0.681, 21.739], [8.127, 5.629, 18.567], [5.855, -0.081, 16.347], [7.579, 0.134, 17.443], [9.814, 7.681, 21.742], [4.346, 8.648, 14.472], [4.566, 7.68, 21.743], [2.538, 0.571, 17.781], [9.815, 4.181, 21.741], [9.705, 2.439, 17.777], [1.799, 2.431, 23.498], [5.904, 6.033, 19.832], [8.345, 4.179, 23.134], [5.682, 2.43, 22.035], [6.878, 4.21, 19.34], [9.492, 5.93, 23.556], [9.436, 9.885, 16.814], [5.942, 1.88, 15.562], [4.565, 4.179, 21.742], [1.841, 0.678, 21.543], [0.656, 4.016, 15.28], [0.43, 5.931, 22.03], [1.799, 9.434, 23.503], [3.093, 4.178, 23.131], [7.05, 2.433, 23.512], [7.093, 4.176, 21.55], [6.413, 9.412, 19.863], [1.657, 4.085, 19.518], [8.331, 6.637, 16.689], [7.093, 0.686, 21.55], [0.39, 2.466, 19.908], [7.092, 7.68, 21.549], [4.24, 9.43, 23.554], [3.093, 0.679, 23.128], [6.67, 7.748, 17.657], [5.679, 5.929, 22.032], [0.404, 6.223, 14.019], [3.094, 7.679, 23.132], [7.05, 9.434, 23.503], [5.206, 0.806, 18.059], [1.843, 4.182, 21.544], [0.789, 9.14, 16.757], [8.344, 7.68, 23.133], [9.493, 2.429, 23.554], [9.814, 0.68, 21.738], [9.84, 3.704, 13.262], [-0.058, 6.399, 16.995], [4.24, 2.428, 23.557], [8.087, 2.556, 18.976], [0.914, 9.284, 19.838], [4.044, 2.531, 17.99], [7.05, 5.931, 23.505], [8.569, 8.355, 15.601], [8.648, 2.841, 16.11], [1.842, 7.68, 21.548], [0.43, 9.43, 22.029], [8.346, 0.68, 23.133], [4.908, 4.159, 14.46], [3.134, 2.645, 16.186], [4.176, 2.193, 14.572], [3.958, 1.622, 12.608], [9.127, 8.23, 18.358], [5.682, 3.872, 17.738], [3.222, 5.83, 15.476], [1.975, 0.068, 15.887], [6.564, 5.714, 16.084], [8.206, 9.355, 13.733], [0.178, 1.214, 16.296], [0.679, 5.931, 19.847], [10.176, 1.999, 14.36], [4.553, 8.593, 16.374], [2.464, 9.197, 14.131], [4.036, 0.273, 15.303], [6.974, 3.846, 15.44], [0.548, 3.895, 17.843], [8.968, 0.281, 14.791], [1.6, 5.283, 16.646], [1.447, 10.122, 12.16], [10.196, 8.66, 13.04], [4.715, 6.405, 17.507]]}, "notes_on_the_results": {"known_limit": "Where our DFT code holds a lanthanide's 4f shell in the core, it uses pslibrary's PAW files with an added f projector. That projector was set by agreement with VASP, so a repeat in VASP isn't wholly independent. "}, "run_times": ["melt and quench of 2 cells with the learned potential PET-MAD, 64 runs (167 atoms): 2,138 to 7,939 s each on 4 vCPUs (AMD EPYC, Intel Xeon).", "r²SCAN relaxation in our DFT code, 128 runs (167 atoms): 136 to 1,283 s each on 16 vCPUs (AMD EPYC, Intel Xeon).", "HSE06 single point in our DFT code, 4 runs (167 atoms): 531 to 1,352 s each on 16 vCPUs (AMD EPYC, Intel Xeon)."]}